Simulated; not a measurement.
{"formula": "Zr3Cu2", "space_group": "I4/mmm", "property": "optical response and colour of a metal", "method": {"name": "r²SCAN", "program": "dft", "known_error": "In our tests on 21 metals, its reflectance near 633 nm missed the measured one by 4 percentage points in the median, but by 19 to 28 in copper, TiN and AuAl₂, and in an earlier test by 38 in VN."}, "notes": ["The spectrum is that of independent particles, without local fields or spin–orbit coupling. The free electrons' damping isn't calculated, but taken as 0.1 eV. The transitions between bands are smeared by 0.1 eV, and their lifetimes, which would smooth peaks and dips, are left out.", "A reflectance is a flat surface's at normal incidence, and the colour is that of its mirror reflection in daylight. They and ε are means over polarisations. The film is free-standing and has that mean ε, and the sunlight is AM1.5G. The sphere is far smaller than the wavelength, and a value for a range is a mean over photon energy.", "r²SCAN puts the filled d bands of Cu too high, so any transitions from them begin too low, in a true metal by some tenths of an eV.", "The lowest plasmon is taken as the first energy at which ε₁ rises through zero with an ε₂ under 2, or under 5 if that zero is sharp. The strongest peak of energy loss can lie far higher. Over 8 eV ε₁ often grazes zero, so the plasmon can be many eV wide, and another zero could have counted. Its energy hasn't been tested against measurement."], "structure": {"cell": {"a": 3.269, "c": 17.27}, "sites": [["Zr", "2a", 0, 0, 0], ["Zr", "4e", 0, 0, 0.3758], ["Cu", "4e", 0, 0, 0.2152]], "relaxed_in": "r²SCAN", "starting_structure": "a calculated one from the Alexandria database"}, "values": {"unscreened_plasma_energy_of_free_electrons_eV": 4.16, "least_unscreened_plasma_energy_over_polarisations_eV": 2.86, "polarisation_of_plasmon_and_onset": "across c", "lowest_plasmon_eV": 15.61, "interband_onset_eV": null, "reflectance_percent": {"450 nm": 53, "550 nm": 58, "633 nm": 58, "650 nm": 58}, "permittivity_at_633_nm": {"ε1": -1.5, "ε2": 24}, "interband_ε2": {"0.5 eV": 85, "0.75 eV": 59, "1 eV": 30, "1.25 eV": 20, "1.5 eV": 23, "2 eV": 24, "3 eV": 16, "5 eV": 9.4}, "plasmonic_quality_−ε1/ε2_at_633_nm": 0.06, "colour_CIELAB": {"L*": 80, "a*": 0, "b*": 3, "C*": 3}, "sunlight_absorbed_by_an_opaque_piece_percent": 39, "daylight_through_a_10_nm_film_percent": 20, "width_of_hyperbolic_range_eV": 0.0, "absorption_of_a_small_sphere_in_water_um2_per_um3": {"400 to 700 nm": 14, "700 to 1350 nm": 5.3}, "mean_interband_ε2_from_800_to_2500_nm": 40}, "ground_state": {"method": "r²SCAN", "program": "dft", "energy_above_hull_meV_per_atom": 64, "magnetic_order": "none"}, "notes_on_the_results": {"notes": ["The free electrons' plasma energy is 4.16 eV (4.7 across c and 2.9 along c). The plasmon is given for light polarised across c, where the crystal conducts best. That polarisation's ε₁ first rises through zero at 1.49 eV, but with an ε₂ of 22 that is too damped to count as a plasmon. The lowest zero that is sharp, or has little loss, is the plasmon at 15.61 eV.", "Up to 8 eV, the mean ε₂ of the transitions between bands has a local peak of 28 at 1.8 eV. For light polarised across c, the ε₂ of the transitions between bands is already over 1 at 0.3 eV, the lowest energy that is looked at, so no onset is given. A clear window, in which it stays under 1 just above the plasmon, is looked for only where the plasmon lies under 5 eV.", "At 633 nm, depending on the polarisation, it reflects 57% across c and 60% along c, a contrast of 4 points by the unrounded values.", "The absorption of a small sphere of it in water has no strong, clear peak between 0.5 and 5 eV, but rises to 57 μm² per μm³ by 5 eV. The sphere's plasmon needs ε₁ near −3.5 and a small ε₂.", "From 1.24 eV to 1.48 eV, ε₁ is negative for one polarisation and positive for another, and that is the widest of several such stretches. But to count as hyperbolic it has to be larger in size than ε₂ in both, and no such range is 0.05 eV wide. Within that stretch it comes nearest at 1.31 eV, where ε is −4.4 + 20i across c and 5.2 + 22i along c."]}, "run_times": {"this_property": ["r²SCAN single point with independent-particle optics (5 atoms, 675 k-points, 81 bands, k·p interpolation between the k-points): 41 s on 4 vCPUs (AMD EPYC)."]}}